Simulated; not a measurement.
{"formula": "CsMo2O2(PO4)(P2O7)", "space_group": "P2/c", "property": "magnetic ground state among collinear orders", "method": {"name": "r²SCAN+U (U = 2.7 eV on Mo)", "program": "dft", "known_error": "On oxides and halides with a U in our tests, it told rightly whether a magnet has a net moment or is an antiferromagnet in 158 of 184, missed measured ordered moments by 0.3 μB on average, and gave an order to 10 of 11 that really have none. Its competing phases and elements may have used one too. Put on one zero, their energies agreed within 0.13 meV per atom in nine of ten, but about one magnetic run in fifty ended in another state."}, "notes": ["The moments are spins alone, and a site's is that within a sphere whose radius is about 0.4 of its atom's shortest bond. That holds only a third to three quarters of a 4d or 5d ion's spin.", "A label such as O2 counts that element's sites, in the structure's order.", "The gap in r²SCAN+U may be too narrow, but a U on Mo or W can also open a gap in a crystal that is really a metal.", "A U can give moments to a compound with one d electron that really has none, as it does the metal SrVO₃, and VO₂, whose ions really pair."], "caution": "Some of these results are doubtful; see the notes after them.", "structure": {"cell": {"a": 7.66, "b": 8.481, "c": 9.033, "beta": 101.32}, "sites": [["Cs", "2e", 0, 0.2016, 0.25], ["Mo", "4g", 0.2842, 0.2339, 0.9309], ["P", "2f", 0.5, 0.0462, 0.25], ["P", "4g", 0.3501, 0.4394, 0.6355], ["O", "2f", 0.5, 0.4649, 0.25], ["O", "4g", 0.0784, 0.1601, 0.9146], ["O", "4g", 0.2372, 0.3562, 0.7329], ["O", "4g", 0.2369, 0.4385, 0.0377], ["O", "4g", 0.3735, 0.1513, 0.14], ["O", "4g", 0.384, 0.0516, 0.8342], ["O", "4g", 0.4457, 0.3277, 0.5483]], "relaxed_in": "r²SCAN+U (U = 2.7 eV on Mo)", "starting_structure": "a calculated one from the Materials Project"}, "values": {"magnetic_order": "antiferromagnetic", "kind_of_order_is_decided_in_this_method": true, "net_moment_μB_per_formula_unit": 0.0, "site_moments_μB": {"Mo": [0.43, -0.43], "O2": [0.09, -0.09]}, "list_of_orders": [{"order": "spins opposed in all of the Mo–Mo pairs at 4.90 Å, none at 5.08 Å, all at 5.16 Å and all at 5.59 Å", "energy_meV_per_magnetic_atom": -5.3}, {"order": "the ground state's order (spins opposed in none of the Mo–Mo pairs at 4.90 Å, none at 5.08 Å, all at 5.16 Å and all at 5.59 Å)", "energy_meV_per_magnetic_atom": -5.3}, {"order": "spins opposed in all of the Mo–Mo pairs at 4.90 Å, none at 5.08 Å, all at 5.16 Å and none at 5.59 Å", "energy_meV_per_magnetic_atom": -4.4}, {"order": "spins opposed in none of the Mo–Mo pairs at 4.90 Å, none at 5.08 Å, all at 5.16 Å and none at 5.59 Å", "energy_meV_per_magnetic_atom": -4.4}, {"order": "parallel spins", "energy_meV_per_magnetic_atom": 0}]}, "ground_state": {"method": "r²SCAN+U", "program": "dft", "energy_above_hull_meV_per_atom": 0}, "notes_on_the_results": {"notes": ["By their coarse meshes of k-points, the list's energies can be several meV off.", "Spins are parallel out to 5.08 Å, and opposed in all of the Mo–Mo pairs at 5.16 Å and in all at 5.59 Å. The spins form alternating (010) layers, 4.0 to 4.5 Å apart.", "This is the lowest state found from 18 collinear starts. The list's distances and energies, per Mo, are from rougher runs with fewer k-points, on the structure relaxed from parallel spins. With the full k-points, and relaxed only where that promised a gain, this state lies 5.3 meV per Mo below parallel spins. Relaxing this order promised next to no gain, so its structure is the one to which the parallel start relaxed. The list leaves out further states, from −3.8 up.", "The electrons with a U may settle in several states, and this is the lowest that a search found in this cell."]}}